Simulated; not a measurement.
{"formula": "LiCoRuF6", "space_group": "P-31c", "property": "band gap", "method": {"name": "HSE06, without phonons or spin–orbit coupling", "program": "dft", "known_error": "In our tests on 44 magnetic insulators of 3d metals, HSE06 missed the measured gap, mostly an edge of absorption, by 0.7 eV on average, and was usually too wide."}, "notes": ["Excitations within a partly filled d shell can absorb light far below this gap.", "An atomic sphere holds only a third to three quarters of a 4d or 5d ion's spin.", "The remaining notes are on the crystal's structure and ground state.", "r²SCAN+U can choose the wrong magnetic order, or give one to a crystal that really has none."], "caution": "The crystal's structure or ground state is in some doubt; see the notes after the results.", "values": {"band_gap_eV": 2.65, "gap_type": "direct", "valence_top_at": "Γ", "conduction_bottom_at": "Γ", "least_direct_gap_eV": 2.65, "sizes_of_the_largest_moments_within_atomic_spheres_μB": {"Co": 2.65, "Ru": 0.69}}, "structure": {"cell": {"a": 5.064, "c": 8.819}, "sites": [["Li", "2c", "1/3", "2/3", 0.25], ["Co", "2d", "2/3", "1/3", 0.25], ["Ru", "2b", 0, 0, 0], ["F", "12i", 0.0062, 0.3324, 0.1277]], "relaxed_in": "r²SCAN+U (U = 2.3 eV on Co)", "starting_structure": "a calculated one from the Alexandria database"}, "ground_state": {"method": "r²SCAN+U", "program": "dft", "energy_above_hull_meV_per_atom": 34, "band_gap_eV": 0.82, "magnetic_order": "ferromagnetic", "kind_of_order_is_decided_in_this_method": false}, "notes_on_the_results": {"notes": ["Both edges belong to the minority spin.", "The remaining notes are on the crystal's structure and ground state.", "The magnetic order is undecided, since the lowest states are too close to rank with confidence.", "The ground state leaves out spin–orbit coupling, which is strong on Ru, and can change or remove the moments, and with them the order and any gap."]}, "run_times": {"this_property": ["HSE06 single point with band energies (18 atoms, 48 k-points, bands at 3 k-points, spin-polarised): 58 s on 16 vCPUs (Intel Xeon)."]}}